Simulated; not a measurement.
{"material": "amorphous SiO₂/largely crystalline HfO₂ with an oxide layer of 50% Bi and 50% Rb", "family": "dipole layers between amorphous silica and largely crystalline hafnia", "design": {"dopant": "Rb", "codopant": "Bi", "share": 50}, "added_cations_1e14_per_cm2": {"Bi": 3.63, "Rb": 3.63}, "method": "Learned potentials made this structure. NEP89 quenched the two films, and PET-MAD relaxed them, and then, with every mass set to 25 u, melted the middle of the stack at 5000 K, held it at 3200 K for 4.5 ps, cooled it to 1400 K in 9 ps and then to 100 K, and relaxed it. r²SCAN at 500 eV (PAW, Γ point, dipole correction) then relaxed it for up to 12 steps, towards 0.12 eV/Å. Atoms tagged 0 stayed where the potentials put them, and those tagged 2 moved as one body. The undoped stacks' and crystalline oxides' values were calculated beforehand in the DFT code, with the same PAW files. A threshold shift is the vacuum step of a blank, which is the same stack with a layer of HfO₂, less this stack's.", "check_against_measurements": "This method missed its check: for six elements, differences between mean shifts were 0.32 V off, where 0.25 was allowed and predicting no change gives 0.44. That supports a large change's direction, and not its size. The other quantities are unchecked. No measured shift was compared for Bi. No measured shift was compared for Rb.", "limits": "There is no silicon channel, gate metal or fixed charge, and the layer was put at the interface by hand. The potentials have no explicit long-range electrostatics. PET-MAD's energies favour large dipoles more than r²SCAN's do, so it probably exaggerates differences between layers. The slab's free faces can set its gap. The melt's height is fixed by an assumed volume for each oxide, which the added thickness mostly repeats.", "note": "This is one small glass. Its step scatters from glass to glass by 0.6 to 1.2 V, depending on the layer, so only the mean of many is a prediction. A state's shares are as the DFT code divides it among the atoms, and another division would give other shares.", "zero_of_the_shifts": "The blank only adds HfO₂ to HfO₂, which should shift nothing, yet its vacuum step lies 0.26 ± 0.05 V from that of the stack with no layer, for an unknown cause. So the zero of these shifts is unsure by about that much, and those from the blank were mostly more negative than the measured ones.", "threshold_shift_of_all_cells_V": {"mean": -1.422, "standard_error": 0.084, "cells": 125, "mean_from_the_stack_with_no_layer": -1.171}, "r2SCAN": {"vacuum_step_hafnia_less_silica_eV": -0.273, "slab_gap_eV": 3.45, "highest_filled_state_shares": {"O": 0.95, "Si": 0.0, "Hf": 0.04, "Rb": 0.0, "Bi": 0.0}, "lowest_empty_state_shares": {"O": 0.45, "Si": 0.03, "Hf": 0.03, "Rb": 0.06, "Bi": 0.43}, "threshold_shift_V": -1.429, "largest_force_left_eV_per_angstrom": 0.069, "dopants": {"Bi": {"effective_coordination_number": 4.14, "oxygen_bond_angstrom": 2.214, "share_of_its_oxygens_on_Si": 0.31, "share_of_its_oxygens_on_Hf": 0.62}, "Rb": {"effective_coordination_number": 5.92, "oxygen_bond_angstrom": 3.023, "share_of_its_oxygens_on_Si": 0.4, "share_of_its_oxygens_on_Hf": 0.56}}, "Si_O_Si_bridges": 47, "oxygens_on_one_Si": 3, "O_O_bonds": 0}, "structure_from_the_learned_potentials": {"cell_angstrom": [10.5, 10.5, 29.0], "elements": "O O O O O Si Si Si Si O Si Si O O O O O O O O Si Si O O Si Si O O O O Si O O Si Si O O Si O O Si Si Si Si O Si O O O O O O Si Si O O O Si O O O O O Si O O O O O Si O O Hf O Hf Hf Hf Hf O O O O O O O O O O O Hf O O O O O O O O O O O O O O Hf Hf Hf O O O O O Hf Hf Hf O O O O O Hf Hf Hf Hf Hf Hf O Hf O Hf Hf O O O O O Hf Hf O O Hf O O O Rb Rb Rb Bi O O Bi O O Bi O Rb O Bi O O", "tags": "0110100111100100111001010110001111000011111110111000011100000000001110012211112111212112212221211212122112122121212112121221222211221111212221121111111111111111", "positions_angstrom": [[1.5, 6.109, 8.335], [0.195, 9.987, 11.994], [8.724, 9.099, 10.826], [9.453, 1.032, 5.008], [10.251, 7.363, 12.158], [4.208, 8.184, 6.014], [9.647, 2.476, 5.803], [9.122, 7.574, 11.025], [0.75, 8.532, 12.64], [3.524, 9.491, 10.129], [7.837, 3.701, 9.135], [3.072, 6.487, 8.202], [7.533, 4.379, 7.705], [8.938, 4.266, 11.948], [8.498, 3.562, 5.39], [2.8, 2.696, 7.328], [2.454, 1.897, 9.652], [1.122, 3.761, 11.079], [7.847, 6.771, 11.644], [9.347, 2.106, 7.366], [7.524, 4.675, 6.118], [10.026, 3.332, 11.031], [7.769, 8.031, 7.447], [3.841, 3.786, 11.275], [6.704, 9.218, 7.477], [0.317, 7.16, 8.652], [5.336, 3.032, 16.396], [3.265, 4.152, 5.243], [8.193, 6.123, 5.734], [9.105, 8.671, 5.207], [2.493, 2.822, 11.011], [6.021, 2.51, 12.116], [9.393, 0.54, 9.469], [6.706, 1.512, 11.034], [9.963, 10.041, 5.52], [0.976, 9.902, 5.0], [5.645, 8.907, 6.292], [2.952, 1.328, 8.192], [5.584, 0.365, 10.786], [4.63, 3.963, 13.924], [7.607, 5.174, 11.547], [2.533, 8.228, 10.287], [9.376, 0.199, 11.082], [5.07, 3.818, 12.379], [9.636, 6.779, 9.693], [2.338, 2.895, 5.771], [7.925, 0.743, 11.746], [3.395, 6.927, 9.765], [7.151, 4.826, 10.06], [3.351, 7.867, 7.367], [0.69, 3.065, 5.639], [9.98, 10.101, 7.142], [4.397, 5.188, 5.882], [4.861, 10.16, 9.537], [5.866, 9.091, 8.877], [6.202, 5.044, 12.372], [5.934, 4.643, 5.678], [2.359, 10.478, 5.616], [3.961, 5.355, 7.45], [3.424, 9.337, 5.194], [2.252, 0.192, 7.248], [2.692, 1.472, 5.021], [4.458, 0.77, 8.456], [8.807, 7.499, 6.34], [10.143, 7.243, 7.204], [4.354, 6.725, 5.267], [1.162, 8.378, 9.396], [9.412, 3.579, 9.541], [7.107, 2.298, 9.638], [9.003, 0.622, 7.924], [7.481, 0.161, 7.494], [0.779, 8.575, 14.225], [3.918, 4.96, 23.571], [5.068, 3.209, 23.996], [7.852, 8.555, 19.798], [5.178, 3.256, 18.524], [7.91, 4.795, 19.796], [0.256, 9.914, 18.727], [10.318, 3.218, 24.0], [3.968, 3.198, 20.181], [6.985, 6.692, 20.146], [8.998, 2.937, 19.661], [2.626, 3.216, 23.946], [4.168, 5.008, 18.259], [5.388, 4.96, 22.182], [6.569, 3.223, 20.296], [9.642, 8.276, 19.163], [5.387, 8.462, 22.179], [10.314, 10.218, 23.994], [5.251, 10.016, 17.83], [7.872, 10.216, 23.945], [7.914, 8.466, 21.988], [5.389, 1.463, 22.177], [6.742, 10.159, 20.416], [2.623, 10.213, 23.942], [1.422, 3.354, 20.362], [5.358, 6.258, 16.168], [2.667, 1.468, 21.987], [1.629, 8.532, 18.159], [2.665, 8.467, 21.982], [2.472, 2.279, 15.058], [5.065, 10.212, 23.992], [5.063, 6.71, 23.994], [0.27, 2.986, 16.788], [5.414, 6.654, 18.268], [1.253, 10.218, 22.469], [2.746, 1.559, 19.887], [7.916, 4.964, 21.99], [10.314, 6.715, 23.996], [3.863, 10.361, 19.469], [7.871, 6.719, 23.945], [4.159, 8.25, 17.862], [6.507, 3.212, 22.47], [7.649, 1.428, 19.848], [1.256, 3.219, 22.471], [6.668, 8.48, 18.171], [6.192, 1.376, 18.417], [7.918, 1.468, 21.989], [8.835, 0.172, 18.85], [7.875, 3.216, 23.946], [2.821, 5.1, 19.852], [3.916, 8.461, 23.568], [9.166, 8.465, 23.573], [0.192, 3.651, 18.691], [6.502, 6.712, 22.47], [9.169, 4.965, 23.574], [2.622, 6.717, 23.938], [3.921, 1.462, 23.57], [1.674, 6.772, 20.397], [1.788, 1.675, 16.847], [6.504, 10.214, 22.47], [0.137, 8.467, 22.183], [4.195, 6.807, 19.951], [3.492, 0.193, 16.651], [1.429, 10.059, 20.368], [0.763, 10.387, 16.569], [9.17, 1.467, 23.574], [2.879, 8.384, 19.75], [0.139, 1.471, 22.183], [2.667, 4.962, 21.985], [1.252, 6.716, 22.466], [6.679, 4.802, 18.193], [1.584, 5.002, 18.309], [0.137, 4.966, 22.181], [8.399, 1.117, 16.155], [2.722, 4.978, 15.834], [5.465, 8.285, 12.506], [2.364, 8.954, 15.92], [10.091, 1.79, 11.513], [3.294, 2.325, 18.003], [4.552, 1.197, 14.933], [0.982, 1.431, 18.767], [2.934, 10.233, 14.101], [1.316, 1.06, 13.616], [9.437, 5.239, 18.714], [10.025, 6.879, 16.797], [2.182, 8.182, 11.874], [6.235, 4.592, 15.379], [5.923, 10.334, 15.969], [2.621, 1.778, 12.225]]}, "structure_after_r2SCAN": {"cell_angstrom": [10.5, 10.5, 29.0], "elements": "O O O O O Si Si Si Si O Si Si O O O O O O O O Si Si O O Si Si O O O O Si O O Si Si O O Si O O Si Si Si Si O Si O O O O O O Si Si O O O Si O O O O O Si O O O O O Si O O Hf O Hf Hf Hf Hf O O O O O O O O O O O Hf O O O O O O O O O O O O O O Hf Hf Hf O O O O O Hf Hf Hf O O O O O Hf Hf Hf Hf Hf Hf O Hf O Hf Hf O O O O O Hf Hf O O Hf O O O Rb Rb Rb Bi O O Bi O O Bi O Rb O Bi O O", "tags": "0110100111100100111001010110001111000011111110111000011100000000001110012211112111212112212221211212122112122121212112121221222211221111212221121111111111111111", "positions_angstrom": [[1.5, 6.109, 8.335], [0.167, 9.996, 11.911], [8.663, 9.115, 10.825], [9.453, 1.032, 5.008], [10.238, 7.375, 12.11], [4.208, 8.184, 6.014], [9.647, 2.476, 5.803], [9.072, 7.592, 11.018], [0.71, 8.56, 12.598], [3.531, 9.483, 10.126], [7.807, 3.734, 9.158], [3.072, 6.487, 8.202], [7.533, 4.379, 7.705], [8.917, 4.283, 11.935], [8.498, 3.562, 5.39], [2.8, 2.696, 7.328], [2.444, 1.881, 9.653], [1.104, 3.769, 11.052], [7.816, 6.788, 11.675], [9.347, 2.106, 7.366], [7.524, 4.675, 6.118], [10.007, 3.351, 11.015], [7.769, 8.031, 7.447], [3.826, 3.776, 11.249], [6.704, 9.218, 7.477], [0.31, 7.159, 8.659], [4.934, 3.168, 16.466], [3.265, 4.152, 5.243], [8.193, 6.123, 5.734], [9.105, 8.671, 5.207], [2.471, 2.818, 11.014], [5.966, 2.504, 12.166], [9.368, 0.543, 9.462], [6.672, 1.538, 11.07], [9.963, 10.041, 5.52], [0.976, 9.902, 5.0], [5.645, 8.907, 6.292], [2.952, 1.328, 8.192], [5.577, 0.374, 10.789], [4.487, 4.035, 13.905], [7.574, 5.194, 11.563], [2.532, 8.229, 10.285], [9.336, 0.212, 11.074], [5.016, 3.828, 12.4], [9.598, 6.809, 9.676], [2.338, 2.895, 5.771], [7.901, 0.767, 11.766], [3.39, 6.923, 9.763], [7.137, 4.884, 10.057], [3.351, 7.867, 7.367], [0.69, 3.065, 5.639], [9.98, 10.101, 7.142], [4.397, 5.188, 5.882], [4.866, 10.161, 9.543], [5.869, 9.095, 8.872], [6.182, 5.02, 12.386], [5.934, 4.643, 5.678], [2.359, 10.478, 5.616], [3.961, 5.355, 7.45], [3.424, 9.337, 5.194], [2.252, 0.192, 7.248], [2.692, 1.472, 5.021], [4.458, 0.77, 8.456], [8.807, 7.499, 6.34], [10.143, 7.243, 7.204], [4.354, 6.725, 5.267], [1.164, 8.375, 9.387], [9.387, 3.607, 9.527], [7.071, 2.342, 9.68], [9.003, 0.622, 7.924], [7.481, 0.161, 7.494], [0.694, 8.669, 14.17], [3.472, 5.056, 23.613], [4.622, 3.305, 24.038], [7.448, 8.641, 19.857], [4.75, 3.367, 18.593], [7.492, 4.886, 19.841], [-0.159, 10.031, 18.746], [9.872, 3.315, 24.042], [3.545, 3.293, 20.25], [6.554, 6.783, 20.181], [8.578, 3.034, 19.7], [2.18, 3.313, 23.988], [3.757, 5.124, 18.328], [4.943, 5.057, 22.224], [6.144, 3.329, 20.334], [9.235, 8.396, 19.205], [4.942, 8.558, 22.221], [9.869, 10.314, 24.036], [4.898, 10.125, 17.965], [7.427, 10.312, 23.987], [7.469, 8.562, 22.03], [4.943, 1.56, 22.219], [6.311, 10.25, 20.431], [2.178, 10.31, 23.984], [0.986, 3.453, 20.395], [4.967, 6.391, 16.209], [2.222, 1.565, 22.029], [1.231, 8.646, 18.199], [2.22, 8.564, 22.024], [2.173, 2.332, 15.092], [4.62, 10.309, 24.034], [4.617, 6.807, 24.036], [-0.121, 3.079, 16.797], [5.0, 6.762, 18.349], [0.808, 10.315, 22.511], [2.33, 1.668, 19.938], [7.471, 5.061, 22.032], [9.868, 6.811, 24.038], [3.448, 10.465, 19.559], [7.426, 6.815, 23.987], [3.754, 8.37, 17.924], [6.061, 3.309, 22.512], [7.233, 1.53, 19.891], [0.811, 3.315, 22.513], [6.266, 8.556, 18.234], [5.774, 1.498, 18.469], [7.472, 1.564, 22.031], [8.428, 0.297, 18.869], [7.43, 3.312, 23.988], [2.378, 5.204, 19.893], [3.47, 8.558, 23.61], [8.72, 8.562, 23.615], [-0.224, 3.726, 18.72], [6.057, 6.809, 22.512], [8.724, 5.061, 23.616], [2.176, 6.814, 23.98], [3.476, 1.558, 23.612], [1.234, 6.874, 20.421], [1.411, 1.784, 16.872], [6.059, 10.31, 22.512], [-0.308, 8.564, 22.225], [3.767, 6.922, 20.011], [3.161, 0.319, 16.758], [0.971, 10.156, 20.404], [0.426, 10.485, 16.575], [8.724, 1.564, 23.616], [2.45, 8.485, 19.826], [-0.306, 1.568, 22.225], [2.221, 5.059, 22.027], [0.806, 6.813, 22.508], [6.275, 4.908, 18.212], [1.168, 5.084, 18.324], [-0.308, 5.063, 22.223], [8.107, 1.184, 16.147], [2.375, 5.03, 15.8], [5.298, 8.396, 12.844], [2.108, 9.048, 16.067], [10.053, 1.81, 11.485], [2.885, 2.449, 18.056], [4.3, 1.297, 15.054], [0.586, 1.529, 18.784], [2.833, 10.282, 14.182], [1.21, 1.044, 13.599], [9.031, 5.325, 18.785], [9.85, 6.9, 16.955], [2.162, 8.201, 11.867], [5.927, 4.722, 15.532], [5.6, 10.399, 16.101], [2.564, 1.806, 12.254]]}, "run_times": ["melt and quench of 2 cells with the learned potential PET-MAD, 64 runs (160 atoms): 1,852 to 6,949 s each on 4 vCPUs (AMD EPYC, Intel Xeon).", "r²SCAN relaxation, 125 runs (160 atoms): 99 to 931 s each on 16 vCPUs (AMD EPYC, Intel Xeon).", "HSE06 single point, 3 runs (160 atoms): 389 to 431 s each on 16 vCPUs (AMD EPYC)."]}